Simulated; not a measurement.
{"material": "amorphous SiO₂/largely crystalline HfO₂ with an oxide layer of 50% Sc and 50% Y", "family": "dipole layers between amorphous silica and largely crystalline hafnia", "design": {"dopant": "Y", "codopant": "Sc", "share": 50}, "added_cations_1e14_per_cm2": {"Sc": 3.63, "Y": 3.63}, "method": "Learned potentials made this structure. NEP89 quenched the two films, and PET-MAD relaxed them, and then, with every mass set to 25 u, melted the middle of the stack at 5000 K, held it at 3200 K for 4.5 ps, cooled it to 1400 K in 9 ps and then to 100 K, and relaxed it. r²SCAN at 500 eV (PAW, Γ point, dipole correction) then relaxed it for up to 12 steps, towards 0.12 eV/Å. Atoms tagged 0 stayed where the potentials put them, and those tagged 2 moved as one body. The undoped stacks' and crystalline oxides' values were calculated beforehand in the DFT code, with the same PAW files. A threshold shift is the vacuum step of a blank, which is the same stack with a layer of HfO₂, less this stack's.", "check_against_measurements": "This method missed its check: for six elements, differences between mean shifts were 0.32 V off, where 0.25 was allowed and predicting no change gives 0.44. That supports a large change's direction, and not its size. The other quantities are unchecked. Measured with Sc alone, in other stacks: −0.05 V for a whole film of its oxide, with fixed charge taken out (Adachi et al., ECS Transactions 11(4), 157, 2007). Measured with Y alone, in other stacks: −0.14 V for 0.1 nm of its oxide, and −0.22 V for 0.7 nm (Zheng et al., IEEE Transactions on Electron Devices, 2022).", "limits": "There is no silicon channel, gate metal or fixed charge, and the layer was put at the interface by hand. The potentials have no explicit long-range electrostatics. PET-MAD's energies favour large dipoles more than r²SCAN's do, so it probably exaggerates differences between layers. The slab's free faces can set its gap. The melt's height is fixed by an assumed volume for each oxide, which the added thickness mostly repeats.", "note": "This is one small glass. Its step scatters from glass to glass by 0.6 to 1.2 V, depending on the layer, so only the mean of many is a prediction. A state's shares are as the DFT code divides it among the atoms, and another division would give other shares.", "zero_of_the_shifts": "The blank only adds HfO₂ to HfO₂, which should shift nothing, yet its vacuum step lies 0.26 ± 0.05 V from that of the stack with no layer, for an unknown cause. So the zero of these shifts is unsure by about that much, and those from the blank were mostly more negative than the measured ones.", "threshold_shift_of_all_cells_V": {"mean": -0.287, "standard_error": 0.081, "cells": 128, "mean_from_the_stack_with_no_layer": -0.023}, "r2SCAN": {"vacuum_step_hafnia_less_silica_eV": -1.951, "slab_gap_eV": 4.163, "highest_filled_state_shares": {"Si": 0.0, "O": 0.95, "Hf": 0.03, "Y": 0.02, "Sc": 0.0}, "lowest_empty_state_shares": {"Si": 0.0, "O": 0.38, "Hf": 0.49, "Y": 0.01, "Sc": 0.13}, "threshold_shift_V": 0.425, "largest_force_left_eV_per_angstrom": 0.079, "dopants": {"Sc": {"effective_coordination_number": 4.56, "oxygen_bond_angstrom": 2.074, "share_of_its_oxygens_on_Si": 0.5, "share_of_its_oxygens_on_Hf": 0.65}, "Y": {"effective_coordination_number": 5.09, "oxygen_bond_angstrom": 2.265, "share_of_its_oxygens_on_Si": 0.28, "share_of_its_oxygens_on_Hf": 0.83}}, "Si_O_Si_bridges": 41, "oxygens_on_one_Si": 14, "O_O_bonds": 0}, "structure_from_the_learned_potentials": {"cell_angstrom": [10.5, 10.5, 29.0], "elements": "Si Si O O Si O Si O Si Si O O O O O O Si O O Si O O Si O O O O O Si O O O O Si O O Si Si O O Si O Si Si O O Si Si O O O O O O Si O O O O O O O Si O O Si O Si Si O O Si O O O Hf Hf O Hf Hf O Hf Hf O O O O O O Hf O O O O O O O O O Hf Hf O O O Hf Hf O O O Hf O O O O Hf O Hf O O Hf Hf O Hf Hf Hf Hf O O O O O Hf O Hf O O O O O Hf O O O Hf O O Y Sc O Sc Y O O O Sc Sc O O O O Y Y O O", "tags": "10101111000111100010000110110000000110011110001110101001110001100001000111221222111212212211122122212112111212222121112212112121112222112121112211111111111111111111", "positions_angstrom": [[10.162, 10.143, 14.376], [3.743, 7.962, 6.21], [3.555, 3.878, 12.814], [6.683, 7.696, 8.105], [9.664, 1.581, 12.014], [1.198, 7.741, 9.59], [8.007, 9.658, 11.031], [2.697, 5.605, 9.247], [7.82, 4.75, 7.263], [2.595, 2.684, 7.54], [5.491, 1.182, 6.376], [2.782, 9.144, 12.252], [8.738, 5.779, 12.453], [3.393, 1.078, 13.162], [6.796, 9.798, 9.95], [7.615, 5.301, 8.782], [2.109, 6.927, 8.52], [10.08, 1.79, 8.376], [6.387, 6.762, 10.528], [6.416, 6.373, 8.99], [4.412, 10.348, 8.338], [3.906, 3.559, 7.859], [4.159, 0.345, 6.802], [7.53, 8.837, 12.349], [0.56, 4.74, 13.271], [9.396, 4.462, 7.1], [4.624, 6.289, 12.487], [4.612, 0.264, 10.92], [6.806, 7.455, 6.493], [1.114, 6.364, 7.388], [6.284, 1.548, 8.873], [2.072, 2.208, 8.976], [2.573, 7.153, 5.358], [4.028, 4.717, 8.98], [5.128, 5.672, 8.327], [0.412, 9.034, 13.442], [10.485, 8.801, 9.352], [6.64, 1.864, 7.308], [7.368, 5.939, 6.238], [0.222, 6.251, 15.496], [1.938, 8.604, 13.537], [10.118, 1.01, 13.503], [1.258, 5.686, 14.384], [9.496, 8.738, 6.565], [3.752, 9.564, 5.91], [1.523, 3.654, 6.866], [3.981, 10.305, 12.362], [0.755, 1.31, 9.391], [4.569, 4.307, 10.471], [0.493, 5.216, 5.17], [9.234, 3.121, 12.186], [6.892, 3.44, 7.03], [6.192, 4.372, 12.733], [9.544, 8.254, 8.126], [1.056, 6.641, 5.796], [0.401, 1.552, 10.958], [9.39, 8.959, 10.53], [0.819, 10.199, 9.164], [3.296, 7.754, 7.774], [2.926, 1.389, 6.649], [8.011, 1.134, 6.91], [8.823, 9.396, 14.869], [4.723, 4.693, 12.063], [10.473, 7.84, 5.613], [5.292, 7.533, 5.878], [9.605, 1.288, 6.882], [10.063, 10.273, 6.5], [5.514, 0.231, 9.528], [0.107, 3.94, 6.162], [7.954, 8.522, 6.023], [10.096, 2.412, 5.774], [9.448, 4.493, 13.038], [0.911, 5.749, 20.272], [8.839, 4.114, 14.516], [1.848, 4.035, 22.013], [8.568, 0.534, 23.395], [4.271, 2.09, 17.265], [4.566, 7.54, 21.819], [3.321, 0.536, 23.404], [5.982, 2.286, 22.294], [4.383, 6.728, 16.014], [2.284, 10.058, 16.702], [6.362, 7.245, 16.374], [9.819, 4.038, 21.808], [9.553, 3.386, 17.676], [9.818, 0.537, 21.812], [4.617, 2.289, 23.771], [6.307, 7.623, 18.368], [4.567, 0.54, 21.816], [0.735, 5.786, 22.294], [1.331, 0.318, 18.399], [4.71, 2.896, 15.307], [3.541, 2.334, 19.276], [9.816, 7.537, 21.809], [1.847, 7.538, 22.014], [6.398, 7.361, 14.307], [9.865, 2.289, 23.769], [7.425, 9.287, 23.818], [7.424, 5.782, 23.823], [6.896, 9.675, 14.189], [5.982, 9.286, 22.296], [6.064, 3.116, 19.785], [10.126, 7.119, 18.612], [2.174, 2.286, 23.83], [1.45, 7.551, 19.413], [10.063, 0.403, 19.504], [4.238, 4.2, 17.643], [2.176, 9.287, 23.829], [2.346, 4.724, 15.174], [3.32, 7.536, 23.406], [7.097, 0.536, 22.003], [4.567, 4.044, 21.819], [1.847, 0.536, 22.016], [8.514, 4.824, 19.418], [0.734, 2.286, 22.298], [3.967, 0.089, 17.862], [7.57, 3.111, 18.374], [5.703, 5.837, 20.214], [9.866, 9.282, 23.769], [8.571, 7.532, 23.395], [0.009, 4.123, 19.36], [7.424, 2.284, 23.818], [4.78, 7.678, 19.751], [2.895, 5.561, 17.085], [0.733, 9.285, 22.297], [3.096, 2.687, 14.277], [7.097, 4.036, 22.004], [3.341, 6.32, 19.001], [5.936, 9.321, 20.19], [0.545, 9.236, 20.251], [7.094, 7.534, 22.011], [3.32, 4.036, 23.405], [9.866, 5.783, 23.766], [8.57, 4.033, 23.394], [0.459, 2.271, 20.116], [1.353, 4.723, 17.926], [4.617, 5.787, 23.78], [8.263, 6.713, 16.695], [2.174, 5.787, 23.825], [4.458, 4.17, 19.721], [1.744, 8.103, 17.413], [8.294, 1.365, 19.128], [4.619, 9.289, 23.775], [5.98, 5.784, 22.302], [0.449, 10.215, 15.795], [7.234, 4.136, 16.629], [6.776, 3.154, 14.554], [2.979, 0.384, 19.711], [6.976, 1.077, 14.171], [6.962, 6.587, 12.35], [6.828, 10.21, 18.298], [3.127, 8.849, 19.801], [5.016, 9.445, 13.307], [6.218, 1.696, 17.429], [4.367, 7.468, 14.022], [9.139, 4.869, 16.342], [8.44, 0.678, 11.478], [8.913, 9.474, 18.392], [2.69, 1.51, 16.029], [2.08, 6.948, 13.649], [8.256, 6.947, 19.573], [9.962, 8.178, 16.727], [6.415, 9.229, 16.196], [2.763, 9.031, 14.881]]}, "structure_after_r2SCAN": {"cell_angstrom": [10.5, 10.5, 29.0], "elements": "Si Si O O Si O Si O Si Si O O O O O O Si O O Si O O Si O O O O O Si O O O O Si O O Si Si O O Si O Si Si O O Si Si O O O O O O Si O O O O O O O Si O O Si O Si Si O O Si O O O Hf Hf O Hf Hf O Hf Hf O O O O O O Hf O O O O O O O O O Hf Hf O O O Hf Hf O O O Hf O O O O Hf O Hf O O Hf Hf O Hf Hf Hf Hf O O O O O Hf O Hf O O O O O Hf O O O Hf O O Y Sc O Sc Y O O O Sc Sc O O O O Y Y O O", "tags": "10101111000111100010000110110000000110011110001110101001110001100001000111221222111212212211122122212112111212222121112212112121112222112121112211111111111111111111", "positions_angstrom": [[10.028, 10.32, 14.197], [3.743, 7.962, 6.21], [3.423, 3.974, 12.66], [6.683, 7.696, 8.105], [9.565, 1.681, 11.869], [1.196, 7.742, 9.59], [7.98, 9.675, 10.944], [2.698, 5.605, 9.251], [7.82, 4.75, 7.263], [2.595, 2.684, 7.54], [5.491, 1.182, 6.376], [2.669, 9.233, 12.034], [8.669, 5.882, 12.283], [3.181, 1.159, 12.981], [6.758, 9.776, 9.882], [7.615, 5.301, 8.782], [2.109, 6.927, 8.52], [10.08, 1.79, 8.376], [6.305, 6.8, 10.5], [6.416, 6.373, 8.99], [4.412, 10.348, 8.338], [3.906, 3.559, 7.859], [4.159, 0.345, 6.802], [7.456, 8.887, 12.256], [0.436, 4.753, 13.036], [9.396, 4.462, 7.1], [4.444, 6.388, 12.326], [4.591, 0.374, 10.859], [6.806, 7.455, 6.493], [1.114, 6.364, 7.388], [6.284, 1.548, 8.873], [2.072, 2.208, 8.976], [2.573, 7.153, 5.358], [4.028, 4.717, 8.98], [5.128, 5.672, 8.327], [0.268, 9.25, 13.207], [10.487, 8.8, 9.348], [6.64, 1.864, 7.308], [7.368, 5.939, 6.238], [0.018, 6.36, 15.184], [1.764, 8.722, 13.286], [9.982, 1.229, 13.406], [1.082, 5.787, 14.103], [9.496, 8.738, 6.565], [3.752, 9.564, 5.91], [1.523, 3.654, 6.866], [3.844, 10.405, 12.222], [0.758, 1.316, 9.379], [4.596, 4.284, 10.434], [0.493, 5.216, 5.17], [9.073, 3.21, 11.923], [6.892, 3.44, 7.03], [6.075, 4.536, 12.708], [9.544, 8.254, 8.126], [1.056, 6.641, 5.796], [0.381, 1.608, 10.928], [9.37, 8.959, 10.506], [0.818, 10.203, 9.176], [3.296, 7.754, 7.774], [2.926, 1.389, 6.649], [8.011, 1.134, 6.91], [8.689, 9.575, 14.685], [4.623, 4.795, 11.982], [10.473, 7.84, 5.613], [5.292, 7.533, 5.878], [9.605, 1.288, 6.882], [10.063, 10.273, 6.5], [5.505, 0.248, 9.5], [0.107, 3.94, 6.162], [7.954, 8.522, 6.023], [10.096, 2.412, 5.774], [9.313, 4.545, 12.821], [0.664, 5.849, 19.963], [8.708, 4.157, 14.298], [1.59, 4.136, 21.689], [8.309, 0.635, 23.071], [4.102, 2.203, 16.991], [4.308, 7.641, 21.496], [3.062, 0.638, 23.081], [5.723, 2.387, 21.97], [4.201, 6.856, 15.804], [2.152, 10.146, 16.474], [6.205, 7.312, 16.15], [9.56, 4.14, 21.485], [9.36, 3.437, 17.37], [9.559, 0.638, 21.489], [4.358, 2.391, 23.447], [6.132, 7.719, 18.122], [4.308, 0.641, 21.493], [0.476, 5.888, 21.971], [1.189, 0.402, 18.154], [4.508, 2.977, 15.057], [3.362, 2.433, 19.005], [9.557, 7.639, 21.486], [1.589, 7.64, 21.691], [6.216, 7.46, 14.123], [9.607, 2.39, 23.445], [7.167, 9.388, 23.495], [7.166, 5.883, 23.5], [6.751, 9.779, 14.012], [5.723, 9.388, 21.973], [5.854, 3.24, 19.459], [9.951, 7.253, 18.303], [1.916, 2.388, 23.506], [1.245, 7.649, 19.129], [9.868, 0.501, 19.186], [3.977, 4.308, 17.348], [1.917, 9.388, 23.505], [2.179, 4.871, 14.926], [3.061, 7.638, 23.083], [6.838, 0.637, 21.679], [4.308, 4.145, 21.495], [1.588, 0.638, 21.693], [8.339, 4.955, 19.068], [0.476, 2.387, 21.974], [3.846, 0.191, 17.602], [7.384, 3.227, 18.082], [5.473, 5.935, 19.906], [9.608, 9.384, 23.445], [8.312, 7.634, 23.072], [-0.19, 4.216, 19.032], [7.165, 2.385, 23.494], [4.563, 7.784, 19.442], [2.68, 5.724, 16.805], [0.475, 9.387, 21.974], [2.866, 2.784, 14.065], [6.839, 4.138, 21.68], [3.113, 6.41, 18.749], [5.692, 9.443, 19.886], [0.299, 9.324, 19.941], [6.835, 7.636, 21.687], [3.061, 4.137, 23.082], [9.607, 5.885, 23.442], [8.311, 4.135, 23.07], [0.248, 2.374, 19.806], [1.092, 4.887, 17.597], [4.358, 5.888, 23.457], [8.114, 6.838, 16.428], [1.915, 5.888, 23.502], [4.242, 4.294, 19.406], [1.602, 8.166, 17.129], [8.09, 1.471, 18.845], [4.36, 9.39, 23.451], [5.721, 5.885, 21.978], [0.32, 10.333, 15.608], [7.046, 4.334, 16.387], [6.617, 3.222, 14.415], [2.84, 0.5, 19.464], [6.804, 1.169, 13.942], [6.888, 6.663, 12.293], [6.632, 10.336, 18.008], [2.91, 8.957, 19.512], [4.859, 9.555, 13.186], [6.073, 1.84, 17.087], [4.184, 7.589, 13.822], [9.002, 4.998, 16.089], [8.396, 0.71, 11.341], [8.716, 9.578, 18.096], [2.502, 1.616, 15.822], [1.853, 7.065, 13.369], [8.087, 7.096, 19.262], [9.797, 8.296, 16.431], [6.266, 9.308, 15.984], [2.583, 9.116, 14.645]]}, "run_times": ["melt and quench of 2 cells with the learned potential PET-MAD, 64 runs (164 atoms): 2,066 to 5,312 s each on 4 vCPUs (AMD EPYC, Intel Xeon).", "r²SCAN relaxation, 128 runs (164 atoms): 88 to 698 s each on 16 vCPUs (AMD EPYC, Intel Xeon).", "HSE06 single point, 4 runs (164 atoms): 453 to 908 s each on 16 vCPUs (AMD EPYC, Intel Xeon)."]}